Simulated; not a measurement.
{"series": "Ions by the loss of PMe3 from MBr3(PMe3), in the gas", "what_changes": "the central atom, M", "about": "These values are gathered from the members' own records, and the series may have further members that aren't given here. A pair of members is compared in the methods that have both. The methods disagree on it if two put it in opposite orders, each by more than any stated margin, and it's otherwise too close to tell if one is within that margin. Signs are counted likewise. A percentage is null where the mean size is within the margin. Agreement between methods doesn't show that they're right.", "quantities": [{"quantity": "the threshold at 0 K of dissociative ionisation, in eV", "methods_and_checks": ["A threshold is the least energy that an electron has to bring for the parts at rest, with no barrier or resonance calculated, and a negative one means that the step gives out energy. Single points in PySCF, in a triple-zeta basis with diffuse functions (quadruple zeta for CCSD(T)), on ωB97X-D3(BJ) structures, with a shared spin–orbit shift and, unless the value is vertical, zero-point energy. A member may never have been made. Each ion has the lowest form that any start reached. Other isomers weren't searched for, and may lie lower. The check that follows covers only the members that are marked as within it. On 16 measured thresholds of dissociative ionisation (of halomethanes, three hydrides and three carbonyls), ωB97M-V is off by a mean of 0.25 eV (2.1%), which passes the limit of 3% that was set beforehand, as do its trends."], "members": [{"member": "e⁻ + BBr3(PMe3) → BBr3⁺ + PMe3 + 2 e⁻", "ωB97M-V": 11.89, "PBE0-D3(BJ)": 11.88, "r²SCAN-D4": 11.68, "B2GP-PLYP-D3(BJ)": 11.95, "CCSD(T)": 12.01}, {"member": "e⁻ + AlBr3(PMe3) → AlBr3⁺ + PMe3 + 2 e⁻", "ωB97M-V": 12.0, "PBE0-D3(BJ)": 12.0, "r²SCAN-D4": 11.88, "B2GP-PLYP-D3(BJ)": 12.1, "CCSD(T)": 12.13}, {"member": "e⁻ + GaBr3(PMe3) → GaBr3⁺ + PMe3 + 2 e⁻", "ωB97M-V": 11.88, "PBE0-D3(BJ)": 11.85, "r²SCAN-D4": 11.79, "B2GP-PLYP-D3(BJ)": 12.0}, {"member": "e⁻ + InBr3(PMe3) → InBr3⁺ + PMe3 + 2 e⁻", "ωB97M-V": 11.61, "PBE0-D3(BJ)": 11.56, "r²SCAN-D4": 11.48, "B2GP-PLYP-D3(BJ)": 11.72}], "agreement": {"margin": 0.05, "all methods": {"on_each_member's_sign": {"agree": 4, "disagree": 0}, "on_each_pair's_order": {"agree": 5, "disagree": 0, "too_close_to_tell": 1}}, "PBE0-D3(BJ) against ωB97M-V": {"on_each_member's_sign": {"agree": 4, "disagree": 0}, "on_each_pair's_order": {"agree": 5, "disagree": 0, "too_close_to_tell": 1}, "mean_difference": -0.0225, "mean_absolute_difference_as_percent_of_the_mean_size": 0.2, "mean_absolute_difference_in_changes_between_members_as_percent_of_their_mean_size": 14.4}, "r²SCAN-D4 against ωB97M-V": {"on_each_member's_sign": {"agree": 4, "disagree": 0}, "on_each_pair's_order": {"agree": 5, "disagree": 0, "too_close_to_tell": 1}, "mean_difference": -0.138, "mean_absolute_difference_as_percent_of_the_mean_size": 1.2, "mean_absolute_difference_in_changes_between_members_as_percent_of_their_mean_size": 31.4}, "B2GP-PLYP-D3(BJ) against ωB97M-V": {"on_each_member's_sign": {"agree": 4, "disagree": 0}, "on_each_pair's_order": {"agree": 5, "disagree": 0, "too_close_to_tell": 1}, "mean_difference": 0.0975, "mean_absolute_difference_as_percent_of_the_mean_size": 0.8, "mean_absolute_difference_in_changes_between_members_as_percent_of_their_mean_size": 16.1}, "CCSD(T) against ωB97M-V": {"on_each_member's_sign": {"agree": 2, "disagree": 0}, "on_each_pair's_order": {"agree": 1, "disagree": 0}, "mean_difference": 0.125, "mean_absolute_difference_as_percent_of_the_mean_size": 1.0, "mean_absolute_difference_in_changes_between_members_as_percent_of_their_mean_size": 9.1}}}, {"quantity": "the threshold at 0 K of dissociative attachment, with the electron on what remains, in eV", "methods_and_checks": ["A threshold is the least energy that an electron has to bring for the parts at rest, with no barrier or resonance calculated, and a negative one means that the step gives out energy. Single points in PySCF, in a triple-zeta basis with diffuse functions (quadruple zeta for CCSD(T)), on ωB97X-D3(BJ) structures, with a shared spin–orbit shift and, unless the value is vertical, zero-point energy. A member may never have been made. Each ion has the lowest form that any start reached. Other isomers weren't searched for, and may lie lower. Thresholds of attachment aren't checked against measurements."], "members": [{"member": "e⁻ + BBr3(PMe3) → BBr3⁻ + PMe3", "ωB97M-V": 0.72, "PBE0-D3(BJ)": 0.71, "r²SCAN-D4": 0.51, "B2GP-PLYP-D3(BJ)": 0.77, "CCSD(T)": 0.64}, {"member": "e⁻ + AlBr3(PMe3) → AlBr3⁻ + PMe3", "ωB97M-V": 0.12, "PBE0-D3(BJ)": 0.11, "r²SCAN-D4": -0.01, "B2GP-PLYP-D3(BJ)": 0.19, "CCSD(T)": 0.06}, {"member": "e⁻ + GaBr3(PMe3) → GaBr3⁻ + PMe3", "ωB97M-V": -0.54, "PBE0-D3(BJ)": -0.42, "r²SCAN-D4": -0.54, "B2GP-PLYP-D3(BJ)": -0.32}, {"member": "e⁻ + InBr3(PMe3) → InBr3⁻ + PMe3", "ωB97M-V": -1.0, "PBE0-D3(BJ)": -0.91, "r²SCAN-D4": -1.06, "B2GP-PLYP-D3(BJ)": -0.85}], "agreement": {"margin": 0.05, "all methods": {"on_each_member's_sign": {"agree": 3, "disagree": 0, "too_close_to_tell": 1}, "on_each_pair's_order": {"agree": 6, "disagree": 0}}, "PBE0-D3(BJ) against ωB97M-V": {"on_each_member's_sign": {"agree": 4, "disagree": 0}, "on_each_pair's_order": {"agree": 6, "disagree": 0}, "mean_difference": 0.0475, "mean_absolute_difference_as_percent_of_the_mean_size": 9.7, "mean_absolute_difference_in_changes_between_members_as_percent_of_their_mean_size": 8.4}, "r²SCAN-D4 against ωB97M-V": {"on_each_member's_sign": {"agree": 3, "disagree": 0, "too_close_to_tell": 1}, "on_each_pair's_order": {"agree": 6, "disagree": 0}, "mean_difference": -0.1, "mean_absolute_difference_as_percent_of_the_mean_size": 16.8, "mean_absolute_difference_in_changes_between_members_as_percent_of_their_mean_size": 12.0}, "B2GP-PLYP-D3(BJ) against ωB97M-V": {"on_each_member's_sign": {"agree": 4, "disagree": 0}, "on_each_pair's_order": {"agree": 6, "disagree": 0}, "mean_difference": 0.123, "mean_absolute_difference_as_percent_of_the_mean_size": 20.6, "mean_absolute_difference_in_changes_between_members_as_percent_of_their_mean_size": 10.1}, "CCSD(T) against ωB97M-V": {"on_each_member's_sign": {"agree": 2, "disagree": 0}, "on_each_pair's_order": {"agree": 1, "disagree": 0}, "mean_difference": -0.07, "mean_absolute_difference_as_percent_of_the_mean_size": 16.7, "mean_absolute_difference_in_changes_between_members_as_percent_of_their_mean_size": 3.3}}}]}